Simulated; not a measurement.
{"formula": "Am2(CN2)Cl2", "space_group": "C2/m", "property": "effective masses", "method": {"name": "r²SCAN without spin–orbit coupling or phonons, as the bare bands' conductivity masses, averaged over each edge's carriers at 300 K", "program": "The DFT code and BoltzTraP2 26.3.1", "known_error": "We have no test on magnets or on f bands, whose masses depend strongly on the functional."}, "notes": ["A carrier's mass is the harmonic mean over directions.", "The distance to the next band is the least at one k-point, among the states within 0.1 eV of the edge.", "A density-of-states mass is that of one band with both spins which would hold as many carriers.", "The moments are held in their order, which a real crystal may have lost at 300 K. Another order, even of nearly the same energy, can halve or double a heavy mass.", "In reality an actinide's 5f bands are much changed by spin–orbit coupling and by correlation, which are left out, so the figures for any edge that is made of them are only a rough guide.", "Coordinates of k are in the reciprocal axes of the conventional cell.", "The remaining notes are on the crystal's structure and ground state.", "Nearly all the compounds of Am from which the hull is built are copies of like elements' compounds, so a missing competing phase is likelier than usual.", "A partly filled 5f shell has several states in r²SCAN, and a calculation can end in one that is up to 0.1 eV per atom above the lowest, with another gap and another ranking of the magnetic orders. In our tests against measurement, r²SCAN bound trivalent americium too weakly, by about 0.8 eV for each Am atom, and tetravalent by 0.4. So it can make americium divalent where it really isn't.", "The ground state's moments on americium are the spins alone, without the orbital moments that spin–orbit coupling brings. In trivalent americium, the usual kind, the orbital moment cancels the spin, so americium may really have no moment.", "r²SCAN puts the filled 5f levels of americium too high and the empty ones too low, so the real gap may be much wider than r²SCAN's, as it was by 1.5 to 2 eV in our tests of three dioxides.", "The ground state's two gaps alone don't show whether spin–orbit coupling has inverted the bands.", "With spin–orbit coupling a gap in r²SCAN is usually too narrow, unless the bands are inverted, so it needn't be nearer the real one than the gap without.", "r²SCAN can choose the wrong magnetic order, or give one to a crystal that really has none."], "caution": "Some of these results are doubtful; see the notes after them.", "values": {"electron_mass_mₑ": 0.91, "electron_masses_by_direction_mₑ": {"along [101]": 0.84, "along b": 0.86, "at 17° from [10−1]": 1.1}, "electron_density_of_states_mass_mₑ": 0.91, "effective_density_of_conduction_states_at_300_K_per_cm3": 2.2e+19, "conduction_bottom_at": "zone-boundary point k = (0, 0, 0.5)", "distance_to_the_next_conduction_band_of_its_spin_eV": 0.27, "distance_to_the_conduction_bottom_of_the_other_spin_eV": 0.42, "hole_mass_mₑ": 2.9, "hole_masses_by_direction_mₑ": {"at 4° from the normal to the bc plane": 1.3, "along b": 4.5, "at 4° from c": 20}, "hole_density_of_states_mass_mₑ": 2.6, "effective_density_of_valence_states_at_300_K_per_cm3": 1.1e+20, "valence_top_at": "zone-boundary point k = (1, 0, 0)", "distance_to_the_next_valence_band_of_its_spin_eV": 0.08, "distance_to_the_valence_top_of_the_other_spin_eV": "over 3"}, "structure": {"cell": {"a": 9.704, "b": 4.153, "c": 7.167, "beta": 98.71}, "sites": [["Am", "4i", 0.3203, 0, 0.2312], ["C", "2a", 0, 0, 0], ["N", "4i", 0.1153, 0, 0.9479], ["Cl", "4i", 0.3725, 0, 0.6512]], "relaxed_in": "r²SCAN", "starting_structure": "a guess, made by putting other elements into another crystal's structure, with its cell estimated from like compounds, by learned potentials and a fit to DFT's volumes"}, "ground_state": {"method": "r²SCAN", "program": "dft", "energy_above_hull_meV_per_atom": 0, "magnetic_order": "ferromagnetic", "kind_of_order_is_decided_in_this_method": false}, "notes_on_the_results": {"notes": ["Spin–orbit coupling, which is left out, takes much of r²SCAN's gap, so the real masses may be far from these, and even several times lighter.", "Holes, whose edge lies at the zone-boundary point k = (1, 0, 0): 1.31 mₑ at 4° from the normal to the bc plane, 4.50 along b and 19.7 at 4° from c, with a harmonic mean of 2.89. Their density-of-states mass, that of one band with both spins which would hold as many carriers as all their valleys do, is 2.61 mₑ. At the edge's own wavevector, the next band of its spin lies 0.21 eV lower. Among the states within 0.1 eV of the edge, that vertical distance falls to about 0.08 eV. The other spin's edge lies about 3.80 eV lower.", "HSE06 puts the conduction bottom at Γ, so the electrons' masses may differ from these.", "The gap of these bands, 0.82 eV, is well under HSE06's, 1.92, so their edges may be other states than the real ones, or have other shapes.", "The remaining notes are on the crystal's structure and ground state.", "The magnetic order is undecided, since the lowest states are too close to rank with confidence.", "The gap depends on the order: in r²SCAN and on the same k-points, another state, with opposed spins and no net moment, has a gap that is 0.16 eV wider."]}, "run_times": {"this_property": ["r²SCAN single point with band energies, 5 runs (7 atoms, 320 k-points, spin-polarised): from 30 s (bands at 113 k-points) to 64 s (bands at 258 k-points) on 16 vCPUs (Intel Xeon), summing to 3.9 min.", "BoltzTraP2, band interpolation and Boltzmann transport (7 atoms, 13 bands, 636 irreducible k-points): 15 s on 4 vCPUs (AMD EPYC).", "Together these used 63 vCPU-minutes."]}}